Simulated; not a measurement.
{"formula": "Mg2PtIn", "space_group": "P4/mmm", "property": "plasma frequency and Fermi velocity", "method": {"name": "r²SCAN", "program": "The DFT code and BoltzTraP2 26.3.1", "known_error": "In our tests on 28 metals, its plasma frequencies missed the measured ones by 13% in the median and were mostly too high, most of all in the magnets Fe and FeSn, at 1.7 and 2.6 times the measured."}, "notes": ["BoltzTraP2 interpolated the bands from 1632 irreducible k-points. The sums over the Fermi surface are at 300 K, without spin–orbit coupling. The plasma frequency is Drude's, unscreened. All electrons are taken to have one mean free path λ, which isn't calculated. Correlations that make electrons heavier are left out."], "values": {"plasma_frequency_eV": 7.14, "rms_fermi_velocity_1e5_m_per_s": 12.0, "resistivity_times_mean_free_path_1e-16_ohm_m2": 12.1, "lowest_plasma_frequency_eV": 7.02, "highest_plasma_frequency_eV": 7.2, "resistivity_times_mean_free_path_along_best_axis_1e-16_ohm_m2": 11.8, "resistivity_times_mean_free_path_along_worst_axis_1e-16_ohm_m2": 12.8}, "structure": {"cell": {"a": 3.085, "c": 7.939}, "sites": [["Mg", "2g", 0, 0, 0.2052], ["Pt", "1c", 0.5, 0.5, 0], ["In", "1d", 0.5, 0.5, 0.5]], "relaxed_in": "r²SCAN", "starting_structure": "a calculated one from the Alexandria database"}, "ground_state": {"method": "r²SCAN", "program": "dft", "energy_above_hull_meV_per_atom": 80, "magnetic_order": "none"}, "notes_on_the_results": {"notes": ["The plasma frequency is 7.20 eV in the ab plane and 7.02 along c, with a root mean square of 7.14. On their own k-mesh, these sums have 0.26 states per eV and atom at the Fermi level.", "The resistivity times λ is 11.8 × 10⁻¹⁶ Ω m² in the ab plane and 12.8 along c, with a harmonic mean of 12.1.", "The remaining notes are on the crystal's structure and ground state.", "The crystal lies 80 meV per atom above another structure of this formula, one from our own calculations in space group P3m1."]}, "run_times": {"this_property": ["r²SCAN single point with band energies, 6 runs (4 atoms, 588 k-points): from 9 s (bands at 105 k-points) to 14 s (bands at 320 k-points) on 4 vCPUs (Intel Xeon), summing to 69 s.", "r²SCAN single point with band energies (4 atoms, 588 k-points, bands at 1,632 k-points): 7 s on 16 vCPUs (Intel Xeon).", "BoltzTraP2, band interpolation and Boltzmann transport, 4 runs (4 atoms, 3 bands): from 6 s (105 irreducible k-points) to 23 s (1,632 irreducible k-points) on 4 vCPUs (AMD EPYC), summing to 43 s.", "Together these used 9.3 vCPU-minutes."]}}